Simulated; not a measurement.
{"fragment": "NH3", "formula": "H3N", "covered_by": "Si*, 10 in the cell, or 10.3 a nm²", "face": "CsCl-type RuSi(110)", "about": "Part of a network of reactions for the thermal atomic layer deposition of RuSi on itself. The slab was cut from the crystal at rev-vdW-DF2's lattice (a = 2.931 Å), and is 6.3 Å thick, with its lowest 50% of atoms held and Ru and Si outermost. In rev-vdW-DF2 it had the lowest surface energy of 8 endings of 5 low-index faces that aren't polar, each in its smallest cell, at chemical potentials midway between those of the film's equilibria with its two neighbouring solids. In rev-vdW-DF2's tests of this slab with Cl, CO and an adatom, a finer k-mesh than the energies' moved an energy of adsorption by up to 0.03 eV (1.5%), a wider cell (where the site was the same) by 0.02 eV (1.1%), and more held layers by 0.04 eV (2.2%), where the percentages are of those energies' mean size. The film is taken to be this form of the crystal, though it may grow in another, or be amorphous.", "method": "Plane-wave PAW DFT in our DFT code. rev-vdW-DF2 made the structures and vibrations, from starts that learned potentials proposed, and r²SCAN+rVV10, optB88-vdW and RPBE are single points on those structures. optB88-vdW is close kin to rev-vdW-DF2, so their agreement shows little. RPBE has no dispersion, so it binds large fragments too weakly, to the slab and to each other. A star marks what is adsorbed. Energies are electronic, with no zero-point energy unless they say so. PET-MAD ran with D3 dispersion. The slab is Ru32Si32, with its lowest 32 atoms held, in a cell of 0.97 nm² by 22.5 Å, with a dipole correction. Its k-mesh is 2×2 shifted for structures and 3×3 for energies, which are extrapolated from a Gaussian smearing of 0.2 eV. Each energy had a search for lower electronic states. rev-vdW-DF2's also tested for a magnet, and the other methods have spin only where it found one. In a bond or a structure the slab's atoms are marked (s) and the layer's (l), and z is from the slab's highest atom under the layer alone. Atoms count as bonded within 1.22 times the sum of their covalent radii plus 0.1 Å, and hollows of different stacking aren't told apart. Wavenumbers are with the slab held still, so by the reduced mass the stretch of a bond to one of its atoms is too low, by up to about half where that atom is much the lighter. The layer is held still too, so the stretch of a heavy atom's bond to one of its light atoms can be several times too low. The layer serves as the surface. Its atoms stay near their places in the lowest arrangement found in which all touch the slab, and none of the slab's moves by over about 1.8 Å. Each energy is taken against that layer alone. Whatever the equation names is added to the whole layer. Whether such a layer would form, or last at a process's temperature, isn't tested here.", "the_layer_alone_in_rev-vdW-DF2": {"copies_by_their_bonds": {"Si to 2 Ru and 1 Si": 8, "Si to 1 Ru": 2}, "contacts_of_bonding_length_between_copies": {"Si–Si": 13}}, "known_errors": ["Against 9 binding energies of H, O and small molecules on Ru, Rh and Ir, derived from measurements, the mean absolute error was 0.33 eV (29% of the mean size) in rev-vdW-DF2, 0.49 (43%) in r²SCAN+rVV10, 0.33 (29%) in optB88-vdW and 0.29 (25%) in RPBE. In rev-vdW-DF2, all of them were too strong. RPBE's error is mostly that of NH₃ and two alkanes, which it binds too weakly or not at all. In rev-vdW-DF2, 7 differences between them of over 0.2 eV (0.61 on average) were 25% off, and 100% had the right sign. So rev-vdW-DF2 missed our pass mark (0.2 eV and 25%, with differences under 50% off and 85% right in sign). Trends between faces are barely tested. No measured case had a halogen, a precursor or a large ligand, or was on Mo or a compound.", "That check is of clean faces. Among spectators only two values were checked, water's binding among O on Ru and CO's barrier to burning among O on Rh (with 0.44 of a layer, against the measured 0.5), and the mean absolute error was 0.18 eV (20% of the mean size) in rev-vdW-DF2, 0.33 (37%) in r²SCAN+rVV10, 0.18 (21%) in optB88-vdW and 0.27 (30%) in RPBE. These are too few for a pass.", "A lower arrangement may exist. A fragment that is no step's reactant has seldom had such a start.", "Of 161 random states and tops on covered faces, a search twice as long from another seed found one lower by over 0.1 eV for 29 (18%), by 1.12 eV at most, and only a higher one for 25. It found one for 1 of the 2 that had none.", "In 14 random cases with no spin in the narrower cells, VASP's r²SCAN+rVV10 gave the saddles' heights over their two ends within 0.008 eV of this program's on average (1.0% of their mean size), and 0.04 eV at worst."], "search": "The learned potential PET-MAD relaxed 32 starts, and then 16 changes to the lowest. Another learned potential relaxed the lowest again, with more starts. DFT relaxed 3 of the proposed structures.", "reaction": "NH3(g) → NH3*", "its_energy_eV": {"covered": {"rev-vdW-DF2": -0.75, "r²SCAN+rVV10": -0.82, "optB88-vdW": -0.82, "RPBE": -0.21, "range": "0.61 eV, 94% of their mean size (0.07 eV without RPBE)", "signs": "agree"}, "clean": {"rev-vdW-DF2": -0.99, "r²SCAN+rVV10": -1.1, "optB88-vdW": -0.96, "RPBE": -0.51}}, "rise_from_the_clean_face_eV": {"rev-vdW-DF2": 0.25, "r²SCAN+rVV10": 0.28, "optB88-vdW": 0.15, "RPBE": 0.31, "range": "0.16 eV, 65% of their mean size (0.13 eV without RPBE)", "signs": "agree"}, "in_rev-vdW-DF2": {"bonded": "N to 1 Si", "bonded_on_the_clean_face": "N to 1 Ru", "bonds_to_the_slab_Å": {"N1–Si(s)": [2.01]}, "own_bonds_Å": {"N1–H2": 1.04, "N1–H3": 1.03, "N1–H4": 1.03}, "bader_charge_e": -0.05, "bader_charges_e": {"N1": -1.23, "H2": 0.38, "H3": 0.4, "H4": 0.4}, "work_function_eV": {"the_layer_alone": 4.78, "with_it": 4.29}, "wavenumbers_cm-1": "102 141 267 323 697 725 1247 1524 1543 3035 3319 3382", "structure_Å": "N1 0.00 0.00 2.66; H2 0.80 -0.57 3.02; H3 0.11 0.97 2.99; H4 -0.88 -0.36 3.05; Si(s) -0.01 -0.04 0.66"}, "run_times": ["a search for a fragment's layers with the learned potential PET-MAD (84 atoms): 1,604 s on 16 vCPUs (AMD EPYC).", "anneals by molecular dynamics, and relaxations with a learned potential, and not DFT (74 atoms): 98 s on one shared H100.", "relaxations with a learned potential, and not DFT, 2 runs (74 to 78 atoms): 1 to 13 s each on one shared H100.", "rev-vdW-DF2 relaxation of a slab in our DFT code, 8 runs (74 to 78 atoms): 37 to 146 s each on 16 vCPUs (AMD EPYC, Intel Xeon).", "rev-vdW-DF2 single point on a slab in our DFT code, with a search for lower electronic states, 3 runs (74 to 78 atoms): 20 to 262 s each on 16 vCPUs (AMD EPYC, Intel Xeon).", "a search for a fragment's poses with the learned potential PET-MAD (78 atoms): 247 s on 16 vCPUs (Intel Xeon).", "r²SCAN+rVV10 single point on a slab in our DFT code, with a search for lower electronic states, 2 runs (74 to 78 atoms): 120 to 127 s each on 16 vCPUs (AMD EPYC, Intel Xeon).", "optB88-vdW single point on a slab in our DFT code, with a search for lower electronic states, 2 runs (74 to 78 atoms): 34 s each on 16 vCPUs (AMD EPYC).", "RPBE single point on a slab in our DFT code, with a search for lower electronic states, 2 runs (74 to 78 atoms): 32 to 33 s each on 16 vCPUs (AMD EPYC, Intel Xeon).", "rev-vdW-DF2 force constants of an adsorbate by finite differences in our DFT code (78 atoms): 446 s on 16 vCPUs (Intel Xeon)."]}